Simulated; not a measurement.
{"film": "Mo5Si3", "face": "Mo₅Si₃(110)", "precursor": "Mo(PF3)6", "co_reactants": ["SiCl4", "H2"], "about": "A calculated cycle of thermal atomic layer deposition (ALD), in growth on one face of the film itself, so it says nothing of nucleation on another material. Its values are calculated, and use a measurement only where they say so. The precursor and the process may never have been tried, and volatility wasn't calculated. * marks an adsorbed species, (g) a gas and (s) a solid. Formulas show which atoms are joined, and no multiple bonds.", "caveat": "In rev-vdW-DF2's tests of this slab with Cl, CO and an adatom, a finer k-mesh than the energies' moved an energy of adsorption by up to 0.01 eV (0.7%), a wider cell (where the site was the same) by 0.010 eV (0.5%), and more held layers by 0.11 eV (5.8%), where the percentages are of those energies' mean size.", "conditions": "Mo(PF3)6 at 10 Pa for 2 s, then SiCl4 at 100 Pa for 10 s, then H2 at 100 Pa for 10 s, each followed by 5 s in vacuum.", "method": {"slab": "The slab was cut from the crystal at rev-vdW-DF2's lattice (a = 9.661, c = 4.905 Å), and is 6.8 Å thick, with its lowest 39% of atoms held and Si outermost. In rev-vdW-DF2 it had the lowest surface energy of 18 endings of 3 low-index faces that aren't polar, each in its smallest cell, at chemical potentials midway between those of the film's equilibria with its two neighbouring solids.", "dft": "Plane-wave PAW DFT in our DFT code. Each adsorbed fragment and each step was calculated alone on a slab about 11 to 14 Å wide. Learned potentials proposed poses and paths, and rev-vdW-DF2 gave the structures and the adsorbates' harmonic vibrations. r²SCAN+rVV10, optB88-vdW and RPBE are single points on those. optB88-vdW is close kin to rev-vdW-DF2, so their agreement shows little. RPBE has no dispersion, and can leave a molecule unbound on those structures, which acts as a false barrier to its landing, so its kinetics means little for bulky precursors.", "network": "The steps were listed by rule: the loss of each ligand, the scissions of small fragments, chosen transfers of H and of ligands, and the ways to volatile products. A step outside that list may be faster. A metal complex or silane that any of our cycles doses is taken only in the pose in which it lands, even where a step makes it on the face. Some have a form that is lower by 0.2 to about 2 eV, so such a step can be far too slow.", "rates": "Harmonic transition-state theory, on the adsorbates' own modes less a saddle's lowest, with those under 50 cm⁻¹ raised to that, and ideal gases with their full entropy. There's no tunnelling, and equivalent paths count once. Diffusion and a molecule's landing in its adsorbed state are assumed to have no barrier. An atom joins or leaves a solid, with no barrier, as a bare adatom. On a flat face a lone one usually lies well above the solid, so the last ligand may leave more easily at a real step or island. A metal atom can also do so with one of the face's O, as at a kink, and in a further run with one halogen. Either can give etching, which may or may not be real. Where DFT's layers of a compound film's own elements, or of Al or Zn, gather into islands, atoms also pass straight between those and the solids, which can speed etching as well as growth, though a step's values are a lone adatom's. Other atoms first have to leave theirs.", "simulation": "Our own mean-field rate equations, with 15 sites a nm² and nothing fitted to measurements, ran from the clean face for up to 100 cycles. Residues can go on building up for thousands, so even a growth that isn't marked as still changing may later fall, or stop. By-products never return, one with a metal, Si or B but no C or H leaves no faster than its vapour pressure in that functional allows (where it isn't also a reactant, and the calculated solids and 100 Pa of O2 can make it up; RPBE's is often many powers of ten above the others', and can give false etching), and the face keeps its structure. In a cycle, residues stay on top and block the face, and a solid that their chemical potentials favour is only noted. The precursor was also run by itself, on the steps that all its cycles on this face share, and once more with its metal's carbides, nitrides, oxides and phosphides free to grow and one atomic layer of the film within reach. Any carbon of its own can also become graphite, with no barrier, in a third such run, and in no other. In those three its own O, and its N except on a nitride, are crowded as its other fragments are. No other solid has a surface of its own, so the model can miss the growth of an oxide that ends a real window. The cycles ended sooner only where they repeated exactly, or were very slow to integrate. Any others are marked as still changing if their deposit varied by over 5% plus 0.005 atoms a nm² in the last 30, unless they swing. A swing's mean can depend on the time steps. The metal and each calculated compound of the film's two elements can grow, with no barrier to nucleation or to mixing, though a bare metal atom reaches a compound only through its pure solid, and one atomic layer of the earlier film can react in each cycle, or in the whole of a reactant's run by itself. Many windows rest on that depth. Si or B that nothing takes up stays adsorbed, so its dose limits itself by assumption. Bare foreign adatoms that are under 1e-20 a site name no solid, unless the face also holds islands of them, or bare carbon chains.", "crowding": "A fragment's binding weakens as in DFT's layers of it, or of one with the same two or more atoms other than H, and steeply beyond the densest, which a small cell can make too sharp for a large ligand. Any other, and NH3, is raised by the layer's spreading pressure times its van der Waals footprint, and if it's volatile by at most its binding. Any attraction in DFT's layers is left out, unless single atoms gather into islands. A gas with a calculated vapour pressure counts as volatile above 1e-4 Pa, a sharp switch that can itself start or stop the growth. Only this cycle's own layers lend their curves, so another cycle on this face may crowd the same fragment differently. A molecule that may lie on top of the layer takes almost no room, so one that evaporates slowly can pile up past a layer. A metal complex's saddle is raised as its reactants are, and any other by the mean of its two sides. There are no hydrogen bonds between unlike species, so NH3 and H2O are hindered too much. In 5678 of our rev-vdW-DF2 calculations of a fragment or a saddle in a layer of another, made after this rule was chosen, the mean rise was 0.52 eV, and 0.80 eV by this rule, whose mean error was 0.50 eV (77% of the rises' mean size). 40% of those layers were of O, CO, Cl or F, and 75% on pure metals. A full layer can jam, since a step's products need their whole size in it, which can give a false lack of growth. Growth can be very sensitive to those sizes: making one residue 7% smaller cut one cycle's a hundredfold, and giving fragments that differ only in H their own sizes, in place of one, moved some onsets by over 200 K, in several functionals alike. The model also assumes that H crowds only H, that bare metal atoms crowd only each other, that a co-reactant's own O, N, halogen, Si, B, Al or Zn species crowd only each other (but for O beside a halide or oxide precursor), and that all the rest crowd each other. In DFT's layers those groups do crowd each other. The assumption stands in for a real layer's defects and for reactions on top of it, so the groups' amounts can add up to more than a real face holds. One further run has a single group."}, "checks_against_measurements": ["This model missed our pass mark against published processes (70% of each outcome right, and temperatures within 50 K, better than guessing their median and 75% in order). So did an earlier version, whose cases guided its changes. It ran at its own doses, on flat faces, and is fitted to no case, but wasn't built blind to any. Growth counted, self-limited or not, at any temperature that the paper tried, unless one foreign solid stayed favoured. The figures are rev-vdW-DF2's. Its new cases are too few for a pass. Of 6 processes that grew the metal, it grew it in 3, but all of those are just old cases with one more dose. In 6 that grew an oxide or a nitride, it grew no metal, but nothing else either. For 7 precursors, its temperatures of decomposition were a mean 219 K from the published ones (42% of the absolute temperature; +162 K with its sign), or 120 K (23%; +40 K) if their carbon can become graphite, against 85 K for guessing their median. Many of the published ones are only upper bounds, and one is disputed. On the old cases, which are no test of the changes, it grew the metal in 19 of the 24 that did (RPBE in 4, and rev-vdW-DF2 in 2 if every adsorbate crowds every other), and wrongly in 3 of the 11 that didn't. It was off by 78 K (16%; +58 K) in 18 lowest reported temperatures of growth, against 47 K for guessing, and by 267 K (50%; +255 K) in 8 of decomposition, or 126 K (24%; +37 K) with graphite, against 86 K. Temperatures outside 50 to 650 °C count as those ends, and without graphite 9 of the 15 precursors didn't decompose below 650 °C. Most of the processes that grew the metal burn the ligands of Ru, Rh or Ir, and none confirms the model's growth from a chloride, or of a silicide or an aluminide.", "The model also missed our pass mark on published processes for Co, Cu, Ni, Pt, W and four nitrides, with no silicide or aluminide among them. They were listed beforehand, but the model was then changed after runs on closely related cycles, and a few weren't calculated. In rev-vdW-DF2 it grew the metal in 13 of 15 that did (7 if every adsorbate crowds every other, and 4 in RPBE), though two of those were only a Cu precursor's own decomposition. The count stayed at 13 until more of nitrogen's steps were added, which made it 14, but that came after these results had been seen, so the gain is no test. It grew the metal in just 2 of 12 more that had been set aside as poorer tests. It grew a conducting nitride in 2 of 10 that did, and only from 450 °C. Of 28 that gave an oxide, another nitride or nothing, it wrongly grew the conductor in 11 (4 with that crowding), and nothing in 14. With O₂ or O₃ as the only co-reactant, all 12 processes of Co, Cu, Ni and W really gave oxides, but it gave the metal in 7. It was off by a mean 122 K (23% of the absolute temperature; +89 K with its sign) in 11 lowest reported temperatures of growth, most of all on the nitrides, against 79 K for guessing their median. In 11 temperatures of decomposition, many only bounds and none on Cu or Ni, it was off by 264 K (51%; +264 K), or 135 K (26%; +84 K) with graphite, against 66 K. Those figures count as 650 °C the 2 that didn't grow below that, and the 7 that didn't decompose (1 with graphite).", "Against the tabulated enthalpies of 26 whole reactions of 12 precursors (halides, carbonyls and RuO₄), for each molecule of precursor, the mean absolute error was 1.57 eV (47% of the mean size) in rev-vdW-DF2, 1.59 (47%) in r²SCAN+rVV10, 1.94 (57%) in optB88-vdW and 1.76 (52%) in RPBE. Every one was too far uphill in every method, so the methods' spread doesn't show this error. VASP repeated three of them in all but RPBE, and was a further 0.05 to 0.36 eV uphill (2% to 13% of the error). In rev-vdW-DF2, 93 differences between them of over 0.3 eV (5.1 on average) were 15% off, and 95% had the right sign. So rev-vdW-DF2 missed our pass mark (0.5 eV and 15%). For 3 that burn two precursors' ligands, the mean absolute error was 5.53 eV (8.9% of the mean size) in rev-vdW-DF2, 4.46 (7.1%) in r²SCAN+rVV10, 5.67 (9.1%) in optB88-vdW and 4.88 (7.8%) in RPBE. So rev-vdW-DF2 missed our pass mark (the same).", "Against 15 barriers of small molecules on Ru, Rh, Ir and NiAl, derived from measurements (three are those of functionals that match molecular beams, one of them RPBE), the mean absolute error was 0.41 eV (46% of the mean size) in rev-vdW-DF2, 0.50 (55%) in r²SCAN+rVV10, 0.35 (39%) in optB88-vdW and 0.16 (18%) in RPBE. On average rev-vdW-DF2 put the 7 from the gas 0.56 eV (77%) too low, the 5 splittings on the surface 0.29 eV (31%) too low and the 3 recombinations 0.28 eV (22%) too high. In rev-vdW-DF2, 29 differences between them of over 0.2 eV (0.87 on average) were 58% off, and 86% had the right sign. So rev-vdW-DF2 missed our pass mark (0.2 eV and 25%, with differences under 50% off and 85% right in sign). RPBE met it. Trends between faces are barely tested. No measured case had a halogen, a precursor or a large ligand, or was on Mo or a silicide.", "Against 9 binding energies of H, O and small molecules on Ru, Rh and Ir, derived from measurements, the mean absolute error was 0.33 eV (29% of the mean size) in rev-vdW-DF2, 0.49 (43%) in r²SCAN+rVV10, 0.33 (29%) in optB88-vdW and 0.29 (25%) in RPBE. In rev-vdW-DF2, all of them were too strong. RPBE's error is mostly that of NH₃ and two alkanes, which it binds too weakly or not at all. In rev-vdW-DF2, 7 differences between them of over 0.2 eV (0.61 on average) were 25% off, and 100% had the right sign. So rev-vdW-DF2 missed our pass mark (0.2 eV and 25%, with differences under 50% off and 85% right in sign). Trends between faces are barely tested. No measured case had a halogen, a precursor or a large ligand, or was on Mo or a compound."], "this_network": {"fragments": 63, "steps": {"with a saddle": 71, "with no saddle on their lowest proposed path": 2, "with an estimated top": 1, "dropped, since a fragment of theirs falls apart by itself": 2, "left out for want of a value": 1}, "layers": 11, "left_out": ["Mo(PF3)3* → Mo(PF3)2* + PF3*"]}, "how_steps_are_given": "Each functional's list is the reaction energy and the barrier (electronic, in eV), and log10 of the rate constant per second at 200, 300 and 400 °C. All are for the bare face, and count from reactants that lie apart, so crowding changes them. A rate is the constant times each reactant's coverage, and a landing's is for one site at its dose's pressure. The bonds and the prefactor are rev-vdW-DF2's, and the prefactor goes with the electronic barrier at 300 °C. The lists of fastest steps rank only scissions, chosen transfers and desorption, and not additions or most other reverse steps, which may be faster.", "cycle": {"no_result": "The steps that have a value don't close into a cycle that gives only the film and gases."}, "competing_reactions": {"fastest_steps_of_each_reactant_and_ligand": {"Mo(PF3)6*": [{"step": "Mo(PF3)6* → Mo(PF3)6(g)", "rev-vdW-DF2": [0.48, 0.48, 13.0, 13.1, 13.1], "r²SCAN+rVV10": [0.59, 0.59, 12.0, 12.9, 13.1], "optB88-vdW": [0.69, 0.69, 11.0, 12.0, 12.8], "RPBE": [-0.26, 0.0, 13.0, 13.1, 13.1], "log10_prefactor": 17.3}, {"step": "Mo(PF3)6* → Mo(PF3)5* + PF3*", "rev-vdW-DF2": [-0.85, 1.34, -0.8, 1.7, 3.4], "r²SCAN+rVV10": [-1.07, 1.42, -1.6, 1.0, 2.9], "optB88-vdW": [-0.8, 1.23, 0.4, 2.7, 4.3], "RPBE": [0.47, 1.61, -3.6, -0.6, 1.4], "bonds_at_the_saddle": "Mo–P 3.77 Å", "log10_prefactor": 13.5}], "SiCl4*": [{"step": "SiCl4* → SiCl4(g)", "rev-vdW-DF2": [0.4, 0.4, 12.0, 12.6, 12.9], "r²SCAN+rVV10": [0.43, 0.43, 11.8, 12.3, 12.7], "optB88-vdW": [0.51, 0.51, 10.8, 11.6, 12.1], "RPBE": [-0.22, 0.0, 13.0, 13.1, 13.1], "log10_prefactor": 16.1}, {"step": "SiCl4* → SiCl3* + Cl*", "rev-vdW-DF2": [-1.62, 0.53, 6.7, 7.7, 8.4], "r²SCAN+rVV10": [-1.55, 0.66, 5.3, 6.6, 7.4], "optB88-vdW": [-1.54, 0.58, 6.2, 7.2, 8.0], "RPBE": [-0.87, 0.86, 3.2, 4.8, 5.9], "bonds_at_the_saddle": "Si–Cl 2.23 Å", "log10_prefactor": 12.3}], "H2*": [{"step": "H2* → H2(g)", "rev-vdW-DF2": [0.06, 0.06, 11.4, 11.4, 11.3], "r²SCAN+rVV10": [0.05, 0.05, 11.5, 11.4, 11.4], "optB88-vdW": [0.07, 0.07, 11.3, 11.2, 11.2], "RPBE": [-0.01, 0.0, 12.2, 12.0, 11.8], "log10_prefactor": 11.9}, {"step": "H2* → 2 H*", "note": "Its top is the highest of several saddles.", "rev-vdW-DF2": [-1.01, 0.17, 9.3, 9.6, 9.8], "r²SCAN+rVV10": [-1.17, 0.12, 9.8, 10.1, 10.2], "optB88-vdW": [-0.96, 0.18, 9.2, 9.5, 9.8], "RPBE": [-0.86, 0.25, 8.5, 8.9, 9.2], "bonds_at_the_saddle": "H–H 0.76 Å", "log10_prefactor": 11.1}], "PF3*": [{"step": "PF3* → PF3(g)", "rev-vdW-DF2": [1.23, 1.23, 4.4, 6.5, 7.9], "r²SCAN+rVV10": [1.5, 1.5, 1.5, 4.1, 5.9], "optB88-vdW": [1.23, 1.23, 4.4, 6.4, 7.9], "RPBE": [0.61, 0.61, 11.0, 12.0, 12.6], "log10_prefactor": 17.3}, {"step": "PF3* → PF2* + F*", "rev-vdW-DF2": [-1.05, 0.84, 3.8, 5.3, 6.4], "r²SCAN+rVV10": [-1.02, 0.93, 2.8, 4.5, 5.7], "optB88-vdW": [-1.05, 0.88, 3.4, 5.0, 6.1], "RPBE": [-1.06, 0.87, 3.5, 5.0, 6.2], "bonds_at_the_saddle": "P–F 1.93 Å", "log10_prefactor": 12.7}]}, "by_thermodynamics": {"about": "Each reactant's most favourable overall reaction by itself or with the film, whatever its rate, among the calculated solids and this network's gases, by rev-vdW-DF2's free energy at 300 °C.", "Mo(PF3)6": {"reaction": "17/8 Mo5Si3(s) + Mo(PF3)6(g) → 15/8 Mo3Si(s) + 6 MoP(s) + 9/2 SiF4(g)", "electronic energy, and free energy at 200, 300 and 400 °C with each gas at 1 bar, in eV": {"rev-vdW-DF2": [-16.1, -18.45, -18.89, -19.32], "r²SCAN+rVV10": [-16.38, -18.72, -19.16, -19.6], "optB88-vdW": [-16.5, -18.85, -19.29, -19.72], "RPBE": [-15.41, -17.76, -18.2, -18.63]}, "agreement": "The functionals agree on the sign at 300 °C, where they differ by up to 1.09 eV, or 6% of its mean size."}, "SiCl4": "none", "H2": "none"}, "decomposition_in_the_gas": {"method": "Single points in Gaussian bases in our DFT code, on PBE0-D3(BJ) structures, for the single steps that a search with the learned potential OrbMol-v2 found likeliest. Saddles have transition-state theory's rates, and bonds that break without one a ceiling, from rejoining at every collision. The rates are for 10 Pa of the vapour in 100 Pa of N2, and are forward ones alone, so less is lost where the products rejoin. Surfaces, chains and routes of several steps aren't counted, and can be far faster. Against 5 measured rates of silanes' and aluminium alkyls' eliminations at high pressure, the rates were off by a mean factor of 18.1 in ωB97M-V, 19.8 in PBE0-D3(BJ) and 86.0 in r²SCAN-D4. As free-energy barriers, in ωB97M-V, 8 differences between them of over 0.2 eV (0.68 on average) were 29% off, and 100% had the right sign. So ωB97M-V missed our pass mark (tenfold, with differences under 50% off and 85% right in sign). No transition metal's rate was checked, nor the slowing at low pressure. These rates aren't in the simulation.", "Mo(PF3)6": {"fastest_at_400_°C": "Mo(PF3)6 → Mo(PF3)5 + PF3", "log10 of a ceiling on the calculated channels' forward rate per second at 200, 300 and 400 °C": {"ωB97M-V": [0.9, 4.5, 6.5], "PBE0-D3(BJ)": [0.1, 3.7, 6.2], "r²SCAN-D4": [0.7, 4.3, 6.5], "ωB97M(2)": [-0.1, 3.6, 6.1]}}, "SiCl4": {"fastest_at_400_°C": "SiCl4 → SiCl3 + Cl", "log10 of a ceiling on the calculated channels' forward rate per second at 200, 300 and 400 °C": {"ωB97M-V": [-33.7, -25.2, -19.3], "PBE0-D3(BJ)": [-31.8, -23.6, -18.0], "r²SCAN-D4": [-31.6, -23.5, -17.9], "ωB97M(2)": [-33.3, -24.9, -19.1], "CCSD(T)": [-32.7, -24.4, -18.6]}}, "H2": {"fastest_at_400_°C": "H2 → 2 H", "log10 of a ceiling on the calculated channels' forward rate per second at 200, 300 and 400 °C": {"ωB97M-V": [-39.8, -31.6, -25.8], "PBE0-D3(BJ)": [-38.0, -30.1, -24.5], "r²SCAN-D4": [-39.4, -31.3, -25.6], "ωB97M(2)": [-39.8, -31.6, -25.8], "CCSD(T)": [-40.2, -31.9, -26.1]}}}}, "simulated_growth": {"no_result": "Whether it grows is unknown, since a step or a species that a cycle may need has no value."}}